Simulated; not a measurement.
{"formula": "Ca4Au5Zn2", "space_group": "P2/m", "property": "relaxed structure and formation energy", "method": {"name": "r²SCAN", "program": "dft", "known_error": "On alloys and other crystals with few anions or none in our tests, it missed measured formation enthalpies by 0.05 eV per atom and volumes by 1.5% on average. Its competing phases and elements may have used any of our builds. Put on one zero, their energies agreed within 0.13 meV per atom in nine of ten, but about one magnetic run in fifty ended in another state."}, "notes": ["A learned potential took the relaxation's first steps, and DFT finished it. No distortion of lower symmetry was looked for, except any that an order of spins or orbitals brings, so the crystal may be unstable against one.", "The values with spin–orbit coupling rest on a further run, with no atom moved. All the others leave it out.", "The hull is built from a list of measured and predicted phases of these elements, in the same method. Most of those were relaxed by a learned potential and then loosely by DFT, which in a few left the potential's cell as it was.", "In our tests the cohesive energies of 22 transition metals missed by 0.4 eV per atom on average, and a compound carries its elements' errors in proportion.", "The states at the Fermi level are averaged over about 0.1 eV.", "A label such as Ca1 counts that element's sites, in the structure's order.", "The formation energy is relative to fcc Ca, fcc Au and hcp Zn.", "Our list of phases has no other structure of this formula, so none was compared."], "structure": {"cell": {"a": 7.399, "b": 4.01, "c": 8.441, "beta": 90.99}, "sites": [["Ca", "2m", 0.2248, 0, 0.372], ["Ca", "2m", 0.2735, 0, 0.8742], ["Au", "1b", 0, 0.5, 0], ["Au", "2n", 0.0853, 0.5, 0.6515], ["Au", "2n", 0.3701, 0.5, 0.1279], ["Zn", "2n", 0.4272, 0.5, 0.6271]], "relaxed_in": "r²SCAN", "before_relaxation": {"source": "a calculated one from the Alexandria database", "space_group": "P2/m", "cell": {"a": 7.599, "b": 3.99, "c": 8.5, "beta": 90.93}, "sites": [["Ca", "2m", 0.2221, 0, 0.3719], ["Ca", "2m", 0.2733, 0, 0.8742], ["Au", "1b", 0, 0.5, 0], ["Au", "2n", 0.0863, 0.5, 0.6511], ["Au", "2n", 0.3695, 0.5, 0.1288], ["Zn", "2n", 0.4255, 0.5, 0.6263]]}}, "values": {"formation_energy_eV_per_atom": -0.663, "energy_above_hull_meV_per_atom": 70, "cohesive_energy_eV_per_atom": 3.24, "band_gap_eV": 0.0, "states_at_fermi_level_per_eV_per_atom": 0.38, "unenhanced_sommerfeld_coefficient_mJ_per_K2_per_mol_of_atoms": 0.9, "density_g_per_cm3": 8.46, "volume_Å3_per_atom": 22.76, "magnetic_order": "none", "formation_energy_with_spin_orbit_eV_per_atom": -0.666, "band_gap_with_spin_orbit_eV": 0.0, "states_at_fermi_level_with_spin_orbit_per_eV_per_atom": 0.39, "dimensions_of_bonding": 3, "is_polar": false, "nearest_neighbours_Å": {"Zn–Zn": 2.42, "Au–Zn": 2.53, "Au–Au": 2.83, "Ca–Au": 3.01}, "neighbours": {"Ca1": "6 Au (2 at 3.05, 2 at 3.08 and 2 at 3.28 Å) and 4 Zn (2 at 3.26 and 2 at 3.28 Å)", "Ca2": "8 Au at 3.01 to 3.31 Å and 2 Zn at 3.12 Å", "Au1": "4 Au (2 at 2.93 and 2 at 3.02 Å) and 4 Ca at 3.05 Å", "Au2": "1 Zn at 2.54 Å, 2 Au at 2.83 and 3.02 Å and 6 Ca (2 at 3.05, 2 at 3.07 and 2 at 3.28 Å)", "Au3": "1 Zn at 2.53 Å, 2 Au at 2.92 and 2.93 Å and 6 Ca (2 at 3.01, 2 at 3.08 and 2 at 3.31 Å)", "Zn": "1 Zn at 2.42 Å, 2 Au at 2.53 and 2.54 Å and 6 Ca (2 at 3.12, 2 at 3.26 and 2 at 3.28 Å)"}, "shortest_distances_of_other_pairs_Å": {"Ca–Ca": 3.94}, "lowest_mixture_of_other_formulas": [{"formula": "Ca2Au3Zn", "space_group": "Cm", "share_of_atoms": 0.545, "formation_energy_eV_per_atom": -0.729, "structure_is_from": "OQMD"}, {"formula": "CaAuZn", "space_group": "Pnma", "share_of_atoms": 0.273, "formation_energy_eV_per_atom": -0.66, "structure_is_by_analogy": true}, {"formula": "CaAu", "space_group": "P2_1/m", "share_of_atoms": 0.182, "formation_energy_eV_per_atom": -0.853, "structure_is_by_analogy": true}], "energy_above_that_mixture_meV_per_atom": 70}, "notes_on_the_results": {"notes": ["No lower state came from starting with parallel spins."]}, "run_times": {"relaxation_and_ground_state": ["The learned potential PET-MAD, first guess at the structure, which DFT may not use (11 atoms): 14 s on 4 vCPUs (Intel Xeon).", "r²SCAN single point, 2 runs (11 atoms): 18 s (36 k-points, spin-polarised) and 25 s (140 k-points, light settings) on 4 vCPUs (Intel Xeon).", "r²SCAN single point, 3 runs (11 atoms): from 9 s (360 k-points) to 14 s (140 k-points, spin-polarised, light settings) on 16 vCPUs, summing to 33 s.", "r²SCAN relaxation, 2 runs (11 atoms): 12 s (168 k-points, 5 steps) and 19 s (360 k-points, 6 steps) on 16 vCPUs (AMD EPYC).", "r²SCAN single point with band energies (11 atoms, 192 k-points, bands at 258 k-points): 23 s on 16 vCPUs (Intel Xeon).", "r²SCAN single point with density of states (11 atoms, 72 k-points, 576-point k-mesh for the density of states): 25 s on 16 vCPUs (Intel Xeon).", "r²SCAN+SOC single point with density of states (11 atoms, 72 k-points, 576-point k-mesh for the density of states): 67 s on 16 vCPUs (Intel Xeon).", "Together these used 52 vCPU-minutes."]}}